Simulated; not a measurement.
{"formula": "Cu2Ag5Au4", "space_group": "P2/m", "property": "electric field gradients and quadrupole couplings", "method": {"name": "r²SCAN", "program": "dft", "known_error": "These runs use's own PAW data, which differ from the ground state's."}, "notes": ["The gradients are for atoms at rest. Vzz is the tensor's principal value of largest size. A coupling is the size of eQVzz/h, for the isotope's tabulated quadrupole moment Q (Stone, IAEA, INDC(NDS)-0833, 2021). A site's number counts its element's sites in the structure's order.", "Spin–orbit coupling is left out, which can move the gradients at and beside Au. In our tests it moved some heavy elements' by next to nothing, and Bi's in Bi₂Se₃ by over half."], "caution": "Some of these results are doubtful; see the notes after them.", "values": {"sites": {"Cu": {"Vzz_1e21_V_per_m2": 1.84, "asymmetry": 0.5, "isotope": "63Cu", "quadrupole_coupling_size_MHz": 9.8, "highest_NQR_line_MHz": 5.1}, "Ag1": {"Vzz_1e21_V_per_m2": -7.05, "asymmetry": 0.38}, "Ag2": {"Vzz_1e21_V_per_m2": -3.9, "asymmetry": 0.32}, "Ag3": {"Vzz_1e21_V_per_m2": -4.02, "asymmetry": 0.32}, "Au1": {"Vzz_1e21_V_per_m2": -12.9, "asymmetry": 0.41, "Vzz_axis": "along b (towards a neighbouring Au)", "isotope": "197Au", "quadrupole_coupling_size_MHz": 170, "highest_NQR_line_MHz": 87.5}, "Au2": {"Vzz_1e21_V_per_m2": -13.9, "asymmetry": 0.61, "Vzz_axis": "along b (towards a neighbouring Au)", "isotope": "197Au", "quadrupole_coupling_size_MHz": 183, "highest_NQR_line_MHz": 97.2}}}, "structure": {"cell": {"a": 7.252, "b": 2.86, "c": 8.9, "beta": 94.52}, "sites": [["Cu", "2m", 0.4274, 0, 0.369], ["Ag", "1a", 0, 0, 0], ["Ag", "2m", 0.0482, 0, 0.3253], ["Ag", "2m", 0.3357, 0, 0.8559], ["Au", "2n", 0.2613, 0.5, 0.5738], ["Au", "2n", 0.3058, 0.5, 0.1348]], "relaxed_in": "r²SCAN", "starting_structure": "a calculated one from the Alexandria database"}, "ground_state": {"method": "r²SCAN", "program": "dft", "energy_above_hull_meV_per_atom": 37, "magnetic_order": "none"}, "notes_on_the_results": {"notes": ["By Löwdin's projections in the DFT code, Au1's d orbitals hold 9.78 electrons, and dxy + dx²−y² − (dxz + dyz)/2 − dz² is +0.03, with z along the axis of Vzz; Au2's d orbitals hold 9.78 electrons, and dxy + dx²−y² − (dxz + dyz)/2 − dz² is +0.03, with z along the axis of Vzz. These counts move charge from anions to cations, so they compare only between sites with like neighbours, and to about 0.03 electron. A positive imbalance makes Vzz more positive, but uneven p orbitals, which aren't counted, often outweigh it.", "The gradient at Au1 and Au2 is less sure than the known error says. Those of linear gold(I) were 11 to 38% too small, and those of square-planar gold(III) up to 1.9 mm/s off, most of all where the measured one is near zero.", "At Cu, Ag1, Ag2 and Ag3, a coarser mesh of k-points may change the gradient by up to a quarter, or by 0.04 × 10²¹ V/m² where it is small."]}, "run_times": {"this_property": ["r²SCAN single point with electric field gradients (11 atoms, 990 k-points): 36 s on 16 vCPUs (Intel Xeon).", "r²SCAN single point with electric field gradients on a coarser k-mesh as a check (11 atoms, 480 k-points): 2.0 min on 4 vCPUs (Intel Xeon).", "r²SCAN single point (11 atoms, 480 k-points): 22 s on 16 vCPUs (AMD EPYC).", "Together these used 23 vCPU-minutes."]}}